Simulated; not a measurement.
{"formula": "CsScGe2Br8", "space_group": "P-3", "property": "refractive index and optical absorption", "method": {"name": "r²SCAN+rVV10 by independent particles, moved to HSE06's gap, without excitons, local fields, phonons or spin–orbit coupling", "program": "dft", "known_error": "In our tests on 54 crystals with direct gaps over 1.2 eV, it missed the refractive index measured below the gap by 3% on average, while Abbe numbers were about a quarter too high, and absorption near the edge was often only half the measured."}, "notes": ["The onsets share the error of HSE06's gap. In our tests on 31 oxides and halides of Zn, Cd, Ga, In, Ge, Sn or Sb, HSE06's gap was nearly always narrower than the measured one, by 0.55 eV on average.", "Coordinates of k are in the reciprocal axes of the conventional cell.", "The remaining notes are on the crystal's structure and ground state.", "The gap of a halide in r²SCAN+rVV10 is typically 25 to 35% too narrow, by our tests."], "values": {"refractive_index_at_long_wavelengths": 2.06, "electronic_permittivity": 4.25, "refractive_index_at_589_nm": 2.16, "refractive_index_at_589_nm_by_polarisation": {"across c": 2.19, "along c": 2.09}, "birefringence_at_long_wavelengths": 0.065, "birefringence_at_589_nm": 0.1, "abbe_number": 14, "onset_of_direct_absorption_at_1_per_μm_eV": 3.59, "onset_above_band_gap_eV": 0.14, "onset_of_direct_absorption_at_10_per_μm_eV": 3.66, "direct_absorption_at_589_nm_per_μm": 0, "efficiency_of_an_ideal_solar_cell_0.5_μm_thick_by_direct_absorption_percent": 0.9}, "structure": {"cell": {"a": 7.034, "c": 9.008}, "sites": [["Cs", "1a", 0, 0, 0], ["Sc", "1b", 0, 0, 0.5], ["Ge", "2d", "1/3", "2/3", 0.3317], ["Br", "2d", "1/3", "2/3", 0.0628], ["Br", "6g", 0.0648, 0.3343, 0.669]], "relaxed_in": "r²SCAN+rVV10", "starting_structure": "a calculated one from the Alexandria database"}, "ground_state": {"method": "r²SCAN+rVV10", "program": "dft", "energy_above_hull_meV_per_atom": 34, "magnetic_order": "none"}, "notes_on_the_results": {"notes": ["Every transition is moved up by 0.76 eV, which makes the least direct gap 3.59 eV, as in HSE06. The band gap in HSE06 is 3.45 eV, and without phonons nothing is absorbed between the two.", "The transition across r²SCAN+rVV10's least direct gap, at a point near k = (0.3, −0.06, 0.4), is weak: its Kane energy 2|p|²/m is 0.32 eV, as a mean over polarisations (0.48 across c and 0.00 along c). The first transition at that point whose mean Kane energy is 1 eV or more lies 1.63 eV higher. But absorption is strong just above that gap, so the transition across the least direct gap doesn't describe the edge.", "Some polarisation reaches 1 per μm at 3.59 eV, and at 3.72 eV all of them do, a spread of 0.13 eV. By axis, it is first reached at 3.59 eV across c and 3.72 eV along c.", "Up to 11 eV, the mean ε₂, smoothed by 0.1 eV, has 5 peaks, of which the lowest in energy and the most prominent are 2.7 at 3.9 eV, 5.5 at 5.0 eV, 4.6 at 5.7 eV and 5.1 at 6.9 eV."]}, "run_times": {"this_property": ["HSE06 single point with band energies (12 atoms, 24 k-points, bands at 2 k-points): 14 s on 16 vCPUs (AMD EPYC).", "r²SCAN+rVV10 single point with independent-particle optics (12 atoms, 48 k-points, 124 bands, k·p interpolation between the k-points): 72 s on 4 vCPUs (Intel Xeon).", "r²SCAN+rVV10 single point with independent-particle optics (12 atoms, 48 k-points, 1 k-point for the optics, 33 empty bands): 36 s on 4 vCPUs (Intel Xeon).", "Together these used 11 vCPU-minutes."]}}